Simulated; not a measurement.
{"formula": "Hf2MoIr", "space_group": "P4/mmm", "property": "optical response and colour of a metal", "method": {"name": "r²SCAN", "program": "dft", "known_error": "In our tests on 21 metals, its reflectance near 633 nm missed the measured one by 4 percentage points in the median, but by 19 to 28 in copper, TiN and AuAl₂, and in an earlier test by 38 in VN."}, "notes": ["The spectrum is that of independent particles, without local fields or spin–orbit coupling. The free electrons' damping isn't calculated, but taken as 0.1 eV. The transitions between bands are smeared by 0.1 eV, and their lifetimes, which would smooth peaks and dips, are left out.", "A reflectance is a flat surface's at normal incidence, and the colour is that of its mirror reflection in daylight. They and ε are means over polarisations. The film is free-standing and has that mean ε, and the sunlight is AM1.5G. The sphere is far smaller than the wavelength, and a value for a range is a mean over photon energy. The dip is the lowest clear local minimum from 390 to 750 nm, and its place is only rough.", "The lowest plasmon is taken as the first energy at which ε₁ rises through zero with an ε₂ under 2, or under 5 if that zero is sharp. The strongest peak of energy loss can lie far higher. Over 8 eV ε₁ often grazes zero, so the plasmon can be many eV wide, and another zero could have counted. Its energy hasn't been tested against measurement."], "caution": "The crystal's structure or ground state is in some doubt; see the notes after the results.", "structure": {"cell": {"a": 4.636, "c": 3.263}, "sites": [["Hf", "2e", 0, 0.5, 0.5], ["Mo", "1a", 0, 0, 0], ["Ir", "1c", 0.5, 0.5, 0]], "relaxed_in": "r²SCAN", "starting_structure": "a calculated one from the Open Quantum Materials Database"}, "values": {"unscreened_plasma_energy_of_free_electrons_eV": 5.23, "least_unscreened_plasma_energy_over_polarisations_eV": 4.78, "polarisation_of_plasmon_and_onset": "along c", "lowest_plasmon_eV": 13.9, "interband_onset_eV": null, "reflectance_percent": {"450 nm": 53, "550 nm": 49, "633 nm": 52, "650 nm": 52}, "permittivity_at_633_nm": {"ε1": 4.9, "ε2": 19}, "dip_in_reflectance": {"wavelength_nm": 520, "reflectance_percent": 48}, "interband_ε2": {"0.5 eV": 84, "0.75 eV": 49, "1 eV": 27, "1.25 eV": 24, "1.5 eV": 21, "2 eV": 19, "3 eV": 21, "5 eV": 11}, "colour_CIELAB": {"L*": 76, "a*": 4, "b*": -2, "C*": 4}, "sunlight_absorbed_by_an_opaque_piece_percent": 41, "daylight_through_a_10_nm_film_percent": 23, "width_of_hyperbolic_range_eV": 0.0, "absorption_of_a_small_sphere_in_water_um2_per_um3": {"400 to 700 nm": 11, "700 to 1350 nm": 5.4}, "mean_interband_ε2_from_800_to_2500_nm": 36}, "ground_state": {"method": "r²SCAN", "program": "dft", "energy_above_hull_meV_per_atom": 25, "magnetic_order": "none"}, "notes_on_the_results": {"notes": ["The free electrons' plasma energy is 5.23 eV (4.8 across c and 6.0 along c). The plasmon is given for light polarised along c, where the crystal conducts best. That polarisation's ε₁ first rises through zero at 2.19 eV, but with an ε₂ of 13 that is too damped to count as a plasmon. The lowest zero that is sharp, or has little loss, is the plasmon at 13.90 eV.", "Up to 8 eV, the mean ε₂ of the transitions between bands has a local peak of 23 at 2.8 eV. For light polarised along c, the ε₂ of the transitions between bands is already over 1 at 0.3 eV, the lowest energy that is looked at, so no onset is given. A clear window, in which it stays under 1 just above the plasmon, is looked for only where the plasmon lies under 5 eV.", "At 633 nm, by axis, ε is 9.8 + 22i across c and −4.7 + 13i along c. Depending on the polarisation, it reflects 50% across c and 55% along c, a contrast of 5 points.", "The absorption of a small sphere of it in water has no strong, clear peak between 0.5 and 5 eV, but rises to 48 μm² per μm³ by 5 eV. The sphere's plasmon needs ε₁ near −3.5 and a small ε₂.", "From 1.21 eV to 2.18 eV, ε₁ is negative for one polarisation and positive for another, and that is the widest of several such stretches. But to count as hyperbolic it has to be larger in size than ε₂ in both, and no such range is 0.05 eV wide. Within that stretch it comes nearest at 1.90 eV, where ε is 9.5 + 21i across c and −6.2 + 13i along c.", "The remaining notes are on the crystal's structure and ground state.", "Another structure of this formula, one from the Materials Project in space group Fm-3m, lies 13 meV per atom below the crystal."]}, "run_times": {"this_property": ["r²SCAN single point with independent-particle optics (4 atoms, 882 k-points, 441-point k-mesh for the optics, 85 bands, k·p interpolation between the k-points): 51 s on 4 vCPUs (AMD EPYC)."]}}